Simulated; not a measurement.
{"formula": "La2Ag4In5", "space_group": "Immm", "property": "electric field gradients and quadrupole couplings", "method": {"name": "r²SCAN", "program": "dft", "known_error": "In our tests on 74 crystals, 83 quadrupole couplings of various elements lay typically 10% from the measured ones, and within 25% four times in five, though small ones can be far off."}, "notes": ["The gradients are for atoms at rest. Vzz is the tensor's principal value of largest size. A coupling is the size of eQVzz/h, for the isotope's tabulated quadrupole moment Q (Stone, IAEA, INDC(NDS)-0833, 2021). A site's number counts its element's sites in the structure's order.", "Spin–orbit coupling is left out, which can move the gradients at and beside In. In our tests it moved some heavy elements' by next to nothing, and Bi's in Bi₂Se₃ by over half."], "caution": "Some of these results are doubtful; see the notes after them.", "structure": {"cell": {"a": 5.968, "b": 9.364, "c": 9.452}, "sites": [["La", "4i", 0, 0, 0.2213], ["Ag", "8l", 0, 0.3407, 0.2501], ["In", "2b", 0, 0.5, 0.5], ["In", "8n", 0.2515, 0.2981, 0]], "relaxed_in": "r²SCAN", "starting_structure": "a calculated one from the Alexandria database"}, "values": {"sites": {"La": {"Vzz_1e21_V_per_m2": 4.97, "asymmetry": 0.27, "isotope": "139La", "quadrupole_coupling_size_MHz": 24.8, "highest_NQR_line_MHz": 5.27}, "Ag": {"Vzz_1e21_V_per_m2": -5.08, "asymmetry": 0.27}, "In1": {"Vzz_1e21_V_per_m2": 8.35, "asymmetry": 0.76, "Vzz_axis": "along b", "isotope": "115In", "quadrupole_coupling_size_MHz": 156, "highest_NQR_line_MHz": 24.7}, "In2": {"Vzz_1e21_V_per_m2": 9.77, "asymmetry": 0.6, "Vzz_axis": "towards a neighbouring In", "isotope": "115In", "quadrupole_coupling_size_MHz": 182, "highest_NQR_line_MHz": 29.5}}}, "ground_state": {"method": "r²SCAN", "program": "dft", "energy_above_hull_meV_per_atom": 43, "magnetic_order": "none"}, "notes_on_the_results": {"notes": ["By Löwdin's projections, In1's p orbital along the axis of Vzz holds 0.71 electrons, and the two across it 0.92 each on average; In2's p orbital along the axis of Vzz holds 0.66 electrons, and the two across it 0.83 each on average. These counts move charge from anions to cations, so they compare only between sites with like neighbours, and to about 0.03 electron. In our tests such counts followed large changes of a gradient, but not always those of about 10%.", "At La and Ag, a coarser mesh of k-points may change the gradient by up to a quarter, or by 0.04 × 10²¹ V/m² where it is small."]}, "run_times": {"this_property": ["r²SCAN single point with electric field gradients (11 atoms, 768 k-points): 17 s on 16 vCPUs (AMD EPYC).", "r²SCAN single point with electric field gradients (11 atoms, 360 k-points): 39 s on 4 vCPUs (Intel Xeon).", "r²SCAN single point (11 atoms, 360 k-points): 39 s on 4 vCPUs (AMD EPYC).", "Together these used 9.7 vCPU-minutes."]}}